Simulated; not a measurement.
{"formula": "ZnAl2O4", "space_group": "Fd-3m", "property": "the electronic and static permittivities, Born charges and optical vibrations at Γ", "method": {"name": "the dielectric response, starting from the crystal as relaxed in LDA", "program": "our DFT code", "run_in": "LDA", "as_run": ["Our DFT code calculated the response to a field and the vibrations at Γ by perturbation theory in LDA, for the relaxed crystal."], "by_quantity": ["birefringence: LDA, of the electrons alone, at long wavelengths; in size", "refractive index: LDA, of the electrons alone, at long wavelengths"], "in_general": "Perturbation theory gives the electronic permittivity and, except in most magnets, the Born charges. Where it can't take the ground state's functional, another stands in. Harmonic vibrations give the ions' part. Against measurements, r²SCAN's electronic permittivity was typically 5% off (HSE06's 2%), at worst 31% high or 66% low, and the top frequency 3%. Across 120 crystals, r²SCAN's static permittivity was typically 4% off below 20, and 21% above. Our DFT code gives the electrons' response and force constants. A repeat uses VASP. Our own scripts take slopes where runs give only forces or Berry phases, impose symmetry and sum rules, find the modes, and apply Gonze and Lee's formulas."}, "notes": ["Our DFT code calculated the response to a field and the vibrations at Γ by perturbation theory in LDA, for the relaxed crystal."], "values": {"electronic_permittivity": 3.43, "static_permittivity": 8.6, "refractive_index": 1.851, "birefringence": 0, "lowest_optical_vibration_at_Γ_in_cm⁻¹": 194, "highest_vibration_at_Γ_without_the_longitudinal_shift_in_cm⁻¹": 774, "highest_vibration_at_Γ_with_the_longitudinal_shift_in_cm⁻¹": 825}, "structure": {"origin_choice": 2, "cell": {"a": 8.006}, "sites": [["Zn", "8a", 0.125, 0.125, 0.125], ["Al", "16d", 0.5, 0.5, 0.5], ["O", "32e", 0.2637, 0.2637, 0.2637]], "relaxed_in": "LDA", "starting_structure": "a measured one from the Crystallography Open Database"}, "notes_on_the_results": {"notes": ["Electronic permittivity ε∞, with the ions held: 3.43. Well below the gap and above the vibrations, the mean gives a refractive index of 1.851.", "Born charges in e, as means over directions: Zn +2.05, Al +2.90, O −1.96 (principal values −2.23, −1.83 and −1.83).", "Static permittivity, with the ions free and the cell held: 8.62. Of the 5.19 that the ions add to the mean, 2.90 comes from the vibration at 492 cm⁻¹ (kinetic energy 61% Al and 35% O), 0.99 from that at 546 cm⁻¹ (51% O and 45% Al) and 0.75 from that at 221 cm⁻¹ (55% Zn, 23% O and 22% Al). The polar vibrations' mean frequency, weighted by what each adds and taken over inverse squares, is 403 cm⁻¹.", "Optical vibrations at Γ, without the longitudinal shift, in cm⁻¹: 194 (×3), 221* (×3), 250 (×3), 368 (×3), 399 (×2), 424 (×2), 479 (×3), 492* (×3), 510 (×3), 546* (×3), 598 (×2), 654 (×3), 662* (×3), 672, 766, 774. Those marked * are infrared-active. The lowest one's kinetic energy is 94% Zn, and the highest one's 100% O. With the field that a long polar wave brings, the highest frequency in any direction is 825 cm⁻¹, and that vibration's kinetic energy is 56% O and 42% Al."]}, "run_times": {"this_calculation": ["Our DFT code, LDA DFPT Γ-point phonons, permittivity and Born charges with their ground state (14 atoms, 4×4×4 k-mesh, 4×4×4 k-mesh for the field's response in a reduced basis): 89 s on 4 vCPUs (AMD EPYC)."]}}